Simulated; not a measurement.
{"formula": "YNiC2", "space_group": "Amm2", "property": "orbital make-up of the electronic states", "method": {"name": "r²SCAN, with Löwdin's projections of the states", "program": "our DFT code", "known_error": "In our tests on 61 crystals, our DFT code and VASP agreed within 0.05 eV on a centre and 1 point on a share nine times in ten, but another choice of orbitals often changes a share by 10 to 60% of itself, and typically moves a centre by 0.1 eV, or by 0.3 for an early metal's d and 0.7 for a metal's p."}, "notes": ["Our DFT code projects the states on free atoms' orbitals, made orthogonal by Löwdin's method, and our own script averages over energy, so counts and shares are approximate.", "A shell's centre is the mean energy of the middle 80% of its filled states, over all its element's atoms, and its marks are the means around their 10% and 90% points. Its count includes its share of the bonds, so a formally empty shell has one too.", "Energies are from the Fermi level, and states are counted down to −12 eV, or −17 for Y 4d and C 2p. A shell may have gaps between its marks, so its centre is a mean and needn't be a level. Weight in a distant band can pull a mark far out, and the centre too.", "Densities of states are of both spins, and are converged to about 5%, except beside narrow peaks and in dips. Those at the Fermi level are averaged over about 0.1 eV, so beside a steep edge they take in its tail.", "The rest of the states lies in shells that aren't named, such as most elements' outer s, or in no orbital, as between the atoms. Most metals' empty p shells aren't projected on, so their neighbours' counts and shares take in part of that weight.", "The d shell of Y is wide enough to take in part of the neighbours' states, so its weight in the filled states and at the Fermi level can be too high."], "structure": {"cell": {"a": 3.613, "b": 4.484, "c": 5.979}, "sites": [["Y", "2a", 0, 0, 0], ["Ni", "2b", 0.5, 0, 0.3902], ["C", "4e", 0.5, 0.1524, 0.7001]], "relaxed_in": "r²SCAN", "starting_structure": "a calculated one from the Materials Project"}, "values": {"filled_shells": {"Y 4d": {"electrons_per_atom": 2.0, "centre_eV": -4.05, "lower_mark_eV": -10.7, "upper_mark_eV": -0.5}, "Ni 3d": {"electrons_per_atom": 8.7, "centre_eV": -2.9, "lower_mark_eV": -5.4, "upper_mark_eV": -1.6}, "C 2p": {"electrons_per_atom": 3.3, "centre_eV": -5.67, "lower_mark_eV": -10.5, "upper_mark_eV": -2.1}}, "states_at_the_fermi_level_per_eV_per_atom": 0.27, "mean_states_per_eV_per_atom_in_ranges_from_the_fermi_level": {"−1.5 to 0 eV": 0.25, "−0.3 to 0 eV": 0.25, "0 to 0.3 eV": 0.32, "0 to 1.5 eV": 0.31}, "shares_at_the_fermi_level_percent": {"Y 4d": 40, "Ni 3d": 26, "C 2p": 26, "the rest": 7}, "states_at_the_fermi_level_per_eV_per_atom_of_its_element": {"Y 4d": 0.43, "Ni 3d": 0.28, "C 2p": 0.14}}, "ground_state": {"method": "r²SCAN", "program": "our DFT code", "energy_above_hull_meV_per_atom": 0, "magnetic_order": "none"}, "notes_on_the_results": {"notes": ["Within 1.5 eV of the Fermi level the density of states, per eV and atom and averaged over about 0.1 eV, is highest (0.59) at the upper end of that range. Within 1.5 eV of the Fermi level it is lowest (0.18) at −1.20 eV."]}, "run_times": {"this_property": ["Our DFT code, r²SCAN single point with density of states (4 atoms, 10×10×10 k-mesh, 18×18×18 k-mesh for the density of states): 39 s on 4 vCPUs (AMD EPYC)."]}}